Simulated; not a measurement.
{"material": "amorphous SiO₂/largely crystalline HfO₂ with an oxide layer of 75% Nb and 25% Li", "family": "dipole layers between amorphous silica and largely crystalline hafnia", "design": {"dopant": "Li", "codopant": "Nb", "share": 75}, "added_cations_1e14_per_cm2": {"Li": 1.81, "Nb": 5.44}, "method": "Learned potentials made this structure. NEP89 quenched the two films, and PET-MAD relaxed them, and then, with every mass set to 25 u, melted the middle of the stack at 5000 K, held it at 3200 K for 4.5 ps, cooled it to 1400 K in 9 ps and then to 100 K, and relaxed it. r²SCAN at 500 eV (PAW, Γ point, dipole correction) then relaxed it for up to 12 steps, towards 0.12 eV/Å. Atoms tagged 0 stayed where the potentials put them, and those tagged 2 moved as one body. The undoped stacks' and crystalline oxides' values were calculated beforehand in the DFT code, with the same PAW files. A threshold shift is the vacuum step of a blank, which is the same stack with a layer of HfO₂, less this stack's.", "check_against_measurements": "This method missed its check: for six elements, differences between mean shifts were 0.32 V off, where 0.25 was allowed and predicting no change gives 0.44. That supports a large change's direction, and not its size. The other quantities are unchecked. No measured shift was compared for Li. No measured shift was compared for Nb.", "limits": "There is no silicon channel, gate metal or fixed charge, and the layer was put at the interface by hand. The potentials have no explicit long-range electrostatics. PET-MAD's energies favour large dipoles more than r²SCAN's do, so it probably exaggerates differences between layers. The slab's free faces can set its gap. The melt's height is fixed by an assumed volume for each oxide, which the added thickness mostly repeats.", "note": "This is one small glass. Its step scatters from glass to glass by 0.6 to 1.2 V, depending on the layer, so only the mean of many is a prediction. A state's shares are as the DFT code divides it among the atoms, and another division would give other shares.", "zero_of_the_shifts": "The blank only adds HfO₂ to HfO₂, which should shift nothing, yet its vacuum step lies 0.26 ± 0.05 V from that of the stack with no layer, for an unknown cause. So the zero of these shifts is unsure by about that much, and those from the blank were mostly more negative than the measured ones.", "threshold_shift_of_all_cells_V": {"mean": -0.38, "standard_error": 0.066, "cells": 128, "mean_from_the_stack_with_no_layer": -0.116}, "r2SCAN": {"vacuum_step_hafnia_less_silica_eV": -1.338, "slab_gap_eV": 1.907, "highest_filled_state_shares": {"O": 0.93, "Si": 0.05, "Hf": 0.0, "Nb": 0.0, "Li": 0.02}, "lowest_empty_state_shares": {"O": 0.32, "Si": 0.01, "Hf": 0.01, "Nb": 0.65, "Li": 0.0}, "threshold_shift_V": 0.884, "largest_force_left_eV_per_angstrom": 0.073, "dopants": {"Li": {"effective_coordination_number": 3.01, "oxygen_bond_angstrom": 1.941, "share_of_its_oxygens_on_Si": 0.75, "share_of_its_oxygens_on_Hf": 0.12}, "Nb": {"effective_coordination_number": 4.88, "oxygen_bond_angstrom": 1.933, "share_of_its_oxygens_on_Si": 0.24, "share_of_its_oxygens_on_Hf": 0.52}}, "Si_O_Si_bridges": 43, "oxygens_on_one_Si": 10, "O_O_bonds": 0}, "structure_from_the_learned_potentials": {"cell_angstrom": [10.5, 10.5, 29.0], "elements": "O O Si Si Si O O O Si O O Si O O Si O Si O Si Si O O O O O Si O Si O O O O Si O Si Si O O Si O O O O Si O O O O O O Si O O Si O O O O O O Si O Si O Si Si O O O Si Si O O O O O O O Hf O O Hf O Hf O Hf Hf O Hf O Hf Hf O O Hf O O O Hf O O O O O O Hf O O Hf O O Hf O O Hf O Hf O Hf O Hf Hf Hf O Hf O Hf O O O Hf O O O O O O O O O Hf O O Hf Nb O O O O O O O O Nb Nb Nb O Nb Li O Nb O Li O O O O O", "tags": "111000111001100110111010000111100000001000100111101011110011111010111000221111211121221112211211222122211221112111112111122122111212121122111112111111111111111111111111", "positions_angstrom": [[5.32, 9.333, 10.467], [9.76, 0.435, 10.663], [0.272, 5.736, 10.816], [5.177, 0.056, 6.773], [10.236, 8.836, 7.159], [8.065, 0.122, 8.472], [2.317, 3.537, 12.133], [2.291, 10.018, 10.585], [6.756, 1.363, 12.193], [1.141, 4.42, 7.553], [4.697, 5.555, 5.592], [1.032, 2.912, 11.343], [8.309, 1.611, 12.437], [2.021, 5.082, 5.188], [1.091, 3.98, 5.986], [3.712, 7.884, 11.633], [5.2, 9.826, 13.746], [6.965, 6.523, 6.736], [9.053, 9.962, 9.592], [4.825, 5.113, 9.374], [0.991, 6.188, 9.424], [5.476, 10.496, 8.336], [7.979, 6.756, 9.112], [4.266, 1.364, 6.374], [8.49, 2.088, 6.743], [3.159, 6.142, 5.718], [2.283, 10.496, 5.402], [5.322, 0.325, 9.871], [0.06, 4.125, 10.843], [1.488, 2.053, 10.086], [4.824, 6.788, 9.486], [9.384, 10.019, 6.363], [2.674, 8.983, 5.916], [4.204, 9.258, 6.494], [2.622, 1.268, 6.386], [8.585, 3.684, 6.4], [8.774, 4.814, 7.58], [2.877, 6.382, 7.306], [2.455, 0.868, 9.596], [6.706, 0.15, 6.167], [2.934, 7.616, 5.034], [1.292, 8.655, 6.748], [1.613, 8.891, 12.99], [8.154, 0.487, 6.894], [1.854, 2.555, 5.808], [8.297, 8.909, 10.55], [3.203, 4.732, 9.238], [6.407, 10.412, 12.826], [5.439, 4.417, 10.614], [9.471, 7.399, 6.966], [6.527, 3.699, 14.07], [7.084, 4.106, 5.809], [6.574, 7.219, 11.352], [9.693, 0.849, 12.234], [6.436, 1.226, 10.613], [5.204, 8.238, 14.126], [10.009, 3.853, 5.553], [5.543, 4.683, 7.956], [3.842, 10.195, 12.901], [9.404, 6.602, 11.231], [8.021, 7.319, 10.606], [3.855, 5.352, 13.178], [2.838, 9.252, 11.992], [2.164, 1.002, 7.946], [5.103, 7.753, 10.742], [2.068, 5.464, 8.369], [0.344, 1.959, 12.448], [3.986, 1.248, 9.956], [6.045, 2.708, 12.833], [8.352, 6.4, 7.598], [6.032, 5.204, 6.482], [10.206, 9.215, 8.74], [9.264, 3.472, 22.321], [1.758, 10.332, 21.702], [4.704, 7.619, 18.798], [6.66, 1.932, 17.588], [4.594, 9.043, 16.668], [2.419, 6.809, 18.023], [3.201, 8.733, 22.151], [0.045, 7.433, 17.788], [7.692, 4.396, 20.43], [9.134, 8.895, 17.982], [9.843, 8.816, 23.966], [5.919, 3.546, 21.321], [1.789, 1.738, 23.627], [2.97, 1.696, 21.964], [4.742, 6.366, 14.686], [4.809, 5.742, 20.887], [5.928, 3.929, 17.071], [4.018, 3.514, 22.117], [8.575, 1.553, 22.116], [0.589, 0.143, 19.997], [10.382, 8.757, 19.778], [6.699, 4.888, 22.862], [5.887, 0.11, 21.063], [0.17, 4.625, 14.1], [9.655, 7.166, 22.08], [7.101, 7.879, 23.892], [5.826, 6.752, 22.94], [2.036, 0.026, 18.52], [9.769, 10.307, 21.826], [1.394, 3.688, 21.828], [1.87, 8.784, 23.781], [6.706, 2.332, 22.536], [8.116, 3.485, 14.361], [0.515, 7.059, 23.541], [1.612, 6.948, 21.842], [10.053, 1.91, 20.404], [6.381, 7.508, 19.782], [2.341, 5.155, 19.965], [1.781, 5.163, 23.85], [3.55, 1.736, 18.768], [5.5, 0.271, 15.059], [9.523, 3.45, 18.522], [8.394, 1.809, 18.672], [9.88, 10.2, 13.364], [8.608, 5.376, 22.082], [8.094, 7.245, 18.66], [0.739, 3.564, 19.727], [9.612, 0.302, 18.459], [1.055, 7.054, 19.692], [2.912, 5.309, 22.142], [0.401, 3.521, 23.522], [2.648, 8.4, 20.142], [8.271, 8.676, 22.487], [9.785, 1.556, 23.809], [3.171, 8.878, 18.046], [10.17, 5.452, 19.985], [7.289, 9.689, 17.255], [7.268, 10.469, 22.485], [4.07, 5.666, 18.8], [9.805, 5.346, 23.862], [2.419, 3.421, 14.914], [5.285, 8.524, 21.704], [7.338, 6.978, 21.495], [4.753, 1.832, 20.509], [3.831, 6.899, 23.202], [4.196, 0.157, 22.389], [7.911, 4.485, 16.816], [7.16, 9.306, 20.05], [8.398, 5.226, 18.677], [2.08, 1.909, 20.19], [1.596, 0.592, 15.106], [0.577, 10.406, 23.415], [0.56, 9.556, 14.77], [2.532, 6.132, 15.093], [1.897, 8.656, 16.259], [0.136, 7.502, 14.718], [10.403, 2.443, 15.969], [6.29, 5.308, 14.037], [3.677, 1.51, 16.749], [5.622, 3.201, 15.308], [4.706, 10.476, 18.762], [9.581, 3.991, 15.476], [1.972, 2.169, 16.114], [2.075, 4.913, 13.46], [1.759, 2.911, 17.956], [5.695, 0.014, 16.91], [4.47, 3.694, 11.871], [1.244, 6.063, 12.106], [1.087, 6.856, 16.172], [4.741, 5.594, 16.595], [0.253, 7.572, 12.746], [7.369, 1.499, 20.284], [9.818, 9.536, 16.122], [0.01, 5.261, 16.63], [6.293, 5.461, 18.663], [4.436, 3.616, 18.516]]}, "structure_after_r2SCAN": {"cell_angstrom": [10.5, 10.5, 29.0], "elements": "O O Si Si Si O O O Si O O Si O O Si O Si O Si Si O O O O O Si O Si O O O O Si O Si Si O O Si O O O O Si O O O O O O Si O O Si O O O O O O Si O Si O Si Si O O O Si Si O O O O O O O Hf O O Hf O Hf O Hf Hf O Hf O Hf Hf O O Hf O O O Hf O O O O O O Hf O O Hf O O Hf O O Hf O Hf O Hf O Hf Hf Hf O Hf O Hf O O O Hf O O O O O O O O O Hf O O Hf Nb O O O O O O O O Nb Nb Nb O Nb Li O Nb O Li O O O O O", "tags": "111000111001100110111010000111100000001000100111101011110011111010111000221111211121221112211211222122211221112111112111122122111212121122111112111111111111111111111111", "positions_angstrom": [[5.349, 9.442, 10.5], [9.766, 0.53, 10.594], [0.255, 5.836, 10.769], [5.177, 0.056, 6.773], [10.236, 8.836, 7.159], [8.065, 0.122, 8.472], [2.315, 3.701, 12.101], [2.278, 10.112, 10.555], [6.779, 1.601, 12.089], [1.141, 4.42, 7.553], [4.697, 5.555, 5.592], [1.066, 3.034, 11.296], [8.337, 1.863, 12.295], [2.021, 5.082, 5.188], [1.091, 3.98, 5.986], [3.709, 8.011, 11.623], [5.219, 10.084, 13.652], [6.965, 6.523, 6.736], [9.07, 9.992, 9.581], [4.837, 5.205, 9.358], [0.982, 6.24, 9.372], [5.476, 10.496, 8.336], [7.963, 6.807, 9.095], [4.266, 1.364, 6.374], [8.49, 2.088, 6.743], [3.159, 6.142, 5.718], [2.283, 10.496, 5.402], [5.338, 0.414, 9.849], [0.064, 4.226, 10.822], [1.54, 2.177, 10.047], [4.805, 6.89, 9.449], [9.384, 10.019, 6.363], [2.674, 8.983, 5.916], [4.204, 9.258, 6.494], [2.622, 1.268, 6.386], [8.585, 3.684, 6.4], [8.774, 4.814, 7.58], [2.877, 6.382, 7.306], [2.466, 0.949, 9.577], [6.706, 0.15, 6.167], [2.934, 7.616, 5.034], [1.292, 8.655, 6.748], [1.614, 9.071, 12.97], [8.154, 0.487, 6.894], [1.854, 2.555, 5.808], [8.32, 8.962, 10.563], [3.214, 4.784, 9.263], [6.443, 10.662, 12.757], [5.47, 4.573, 10.621], [9.471, 7.399, 6.966], [6.499, 3.976, 13.945], [7.084, 4.106, 5.809], [6.551, 7.301, 11.325], [9.682, 1.018, 12.138], [6.443, 1.379, 10.524], [5.248, 8.511, 14.065], [10.009, 3.853, 5.553], [5.543, 4.683, 7.956], [3.85, 10.389, 12.809], [9.381, 6.66, 11.198], [7.999, 7.379, 10.585], [3.849, 5.553, 13.106], [2.841, 9.394, 11.963], [2.164, 1.002, 7.946], [5.094, 7.853, 10.714], [2.068, 5.464, 8.369], [0.378, 2.071, 12.383], [3.998, 1.327, 9.928], [6.056, 2.933, 12.737], [8.352, 6.4, 7.598], [6.032, 5.204, 6.482], [10.206, 9.215, 8.74], [9.177, 3.832, 22.184], [1.671, 10.693, 21.565], [4.635, 7.952, 18.647], [6.537, 2.26, 17.499], [4.473, 9.428, 16.536], [2.347, 7.106, 17.882], [3.114, 9.093, 22.013], [0.029, 7.831, 17.677], [7.618, 4.764, 20.283], [9.063, 9.238, 17.866], [9.756, 9.176, 23.828], [5.833, 3.93, 21.19], [1.702, 2.098, 23.49], [2.883, 2.056, 21.827], [4.71, 6.652, 14.574], [4.744, 6.102, 20.757], [5.83, 4.245, 16.947], [3.931, 3.875, 21.98], [8.488, 1.913, 21.979], [0.511, 0.493, 19.857], [10.297, 9.11, 19.671], [6.612, 5.249, 22.724], [5.803, 0.443, 20.925], [0.181, 5.001, 14.146], [9.568, 7.526, 21.942], [7.014, 8.239, 23.755], [5.739, 7.113, 22.803], [1.969, 0.38, 18.362], [9.682, 10.668, 21.688], [1.306, 4.048, 21.69], [1.783, 9.144, 23.644], [6.627, 2.705, 22.377], [8.096, 3.774, 14.242], [0.428, 7.419, 23.403], [1.525, 7.308, 21.705], [9.99, 2.258, 20.276], [6.321, 7.838, 19.628], [2.268, 5.508, 19.845], [1.694, 5.523, 23.713], [3.504, 2.074, 18.667], [5.469, 0.576, 14.938], [9.442, 3.772, 18.411], [8.308, 2.138, 18.527], [9.819, 10.379, 13.276], [8.521, 5.736, 21.944], [8.03, 7.581, 18.5], [0.662, 3.91, 19.602], [9.541, 0.65, 18.326], [0.966, 7.404, 19.558], [2.825, 5.669, 22.004], [0.314, 3.881, 23.384], [2.568, 8.75, 20.0], [8.184, 9.036, 22.35], [9.698, 1.916, 23.672], [3.085, 9.2, 17.908], [10.095, 5.806, 19.846], [7.194, 10.046, 17.173], [7.181, 10.829, 22.348], [3.992, 6.005, 18.678], [9.718, 5.707, 23.725], [2.374, 3.686, 14.844], [5.198, 8.884, 21.566], [7.246, 7.335, 21.363], [4.686, 2.182, 20.385], [3.744, 7.259, 23.065], [4.109, 0.517, 22.251], [7.805, 4.738, 16.698], [7.12, 9.622, 19.952], [8.347, 5.565, 18.507], [2.009, 2.26, 20.053], [1.528, 0.857, 15.048], [0.49, 10.766, 23.278], [0.506, 9.796, 14.69], [2.494, 6.439, 14.97], [1.808, 8.909, 16.121], [0.035, 7.766, 14.648], [10.358, 2.787, 15.882], [6.264, 5.59, 13.936], [3.673, 1.841, 16.646], [5.585, 3.49, 15.181], [4.638, 10.799, 18.674], [9.5, 4.311, 15.403], [1.918, 2.425, 16.037], [2.088, 5.123, 13.394], [1.694, 3.241, 17.833], [5.611, 0.384, 16.795], [4.404, 3.808, 11.78], [1.232, 6.231, 12.034], [1.007, 7.092, 16.068], [4.666, 5.897, 16.463], [0.216, 7.749, 12.689], [7.313, 1.81, 20.142], [9.728, 9.833, 16.006], [-0.238, 5.652, 16.654], [6.228, 5.8, 18.513], [4.356, 3.966, 18.417]]}, "run_times": ["melt and quench of 2 cells with the learned potential PET-MAD, 64 runs (168 atoms): 2,368 to 6,025 s each on 4 vCPUs (AMD EPYC, Intel Xeon).", "r²SCAN relaxation, 128 runs (168 atoms): 86 to 1,017 s each on 16 vCPUs (AMD EPYC, Intel Xeon).", "HSE06 single point, 4 runs (168 atoms): 381 to 480 s each on 16 vCPUs (AMD EPYC)."]}